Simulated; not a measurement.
{"formula": "Ni2Si", "space_group": "Pnma", "property": "dilute substitutional solute", "of": {"solute": "Ge"}, "method": {"name": "r²SCAN supercell, relaxed in a fixed cell and corrected for its strain", "program": "dft", "known_error": "In pure non-magnetic metals, plain r²SCAN missed 22 measured heats of solution by 0.13 eV on average and up to 0.5, 32 changes of volume by 0.6 Å³ and up to 3.8, with transition metals' the worst, and 18 bindings with a vacancy by 0.07 eV and up to 0.2, and all three heats at saturation were 0.3 to 0.7 eV too high; no compound was checked."}, "notes": ["One atom of Ge took the place of one of Si or Ni in a supercell of 72 atoms that repeats every 9.3 Å, and the atoms were relaxed in the fixed cell. Each of three unlike sites was calculated.", "No site between the atoms was calculated. Each relaxation kept its starting symmetry, so a lower form with less would have been missed. Zero-point motion and the entropy of vibrations are left out.", "An element's sites are numbered in the order in which the structure lists them."], "values": {"replaces": "Si", "heat_of_solution_from_its_element_eV": -0.39, "chemical_potential_of_the_replaced_atom_for_that_heat_from_its_element_eV": -1.27, "heat_of_solution_at_saturation_eV": 0.12, "change_of_volume_Å3_per_solute_atom": 2.6}, "structure": {"cell": {"a": 4.935, "b": 3.698, "c": 7.006}, "sites": [["Ni", "4c", 0.042, 0.25, 0.2058], ["Ni", "4c", 0.1707, 0.25, 0.56], ["Si", "4c", 0.2102, 0.25, 0.8857]], "relaxed_in": "r²SCAN", "starting_structure": "a measured one from the Crystallography Open Database"}, "ground_state": {"method": "r²SCAN", "program": "dft", "energy_above_hull_meV_per_atom": 0, "magnetic_order": "none"}, "notes_on_the_results": {"notes": ["Its heat of solution on Si is −0.39 eV, counted from Ge (space group Fd-3m), so dissolving it gives off heat. That is for the growth of the host that favours the solute most, with a chemical potential, counted from the element at 0 K, of −1.27 eV for Si, in equilibrium with solid Ni₃Si from the Materials Project. It would be 1.99 eV on Ni1 and 2.17 eV on Ni2, in the growth that favours each. At saturation the heat on Si is 0.12 eV, with chemical potentials, counted from the elements at 0 K, of −0.52 eV for Ge and −1.27 eV for Si, in equilibrium with solid Ni₆Ge₂Si from OQMD. The higher that is, the less dissolves.", "Relaxing moves the nearest atoms: 10 Ni by 0.04 Å outwards on average. By the cell's stress and the host's bulk modulus, each atom of Ge would swell the crystal by 2.6 Å³, or 24% of a mean atom's volume. No moment was put on the solute."]}, "run_times": {"this_property": ["Choice of a supercell: 2 s on 16 vCPUs (Intel Xeon).", "r²SCAN single point, 9 runs: from 42 s (12 atoms, 1,152 k-points) to 8.0 min (72 atoms, 192 k-points) on 16 vCPUs, summing to 32 min.", "r²SCAN relaxation in a fixed cell, 6 runs (72 atoms, 24 k-points): from 77 s (4 steps) to 2.1 min (5 steps) on 16 vCPUs (AMD EPYC), summing to 10 min.", "Together these used 11 vCPU-hours.", "Its runs, timed or not, include those on the perfect crystal, but not any shared ones behind its elements' energies and its competing phases."]}}